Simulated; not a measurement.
{"property": "binding of a point defect to a dislocation", "host": "BP", "host_structure": "zinc-blende", "dislocation": "30° Shockley partial", "burgers_vector": "1/6⟨112⟩, 1.85 Å long", "line": "⟨110⟩", "glide_plane": "{111}", "core": "B core", "form": "glide set, with its core atoms paired along the line", "defect": "C in place of B", "series": ["Substitutes for B, and its vacancy, at the 30° Shockley partial (B core) in BP, by defect", "C in place of B at the dislocations of BP, by dislocation"], "definition": "The defect's energy in the perfect crystal less that at its best place found at the core, each over the same cell without it, so that a positive value means attraction. The defect is defined by the atoms added and removed, and may take any shape. The main value has the Fermi level at the middle of each method's own gap, and on each side the charge that HSE06 makes stable there, among those found. The cores' own bands keep their filling.", "cell": "A periodic cell of 576 atoms, 12.8 Å long along the line, has two straight dislocations of opposite sign, joined by a ribbon of intrinsic stacking fault. Each lies 15 Å from the nearest other, and the cell was strained to cancel its mean stress, except along the line. The two cores are chemically unlike, and can carry opposite charges, which shifts each one's electrostatic potential. One dislocation takes the defect.", "method": "Plane-wave PAW DFT in our DFT code, at 0 K, with no vibrations or spin–orbit coupling. Every run has a cutoff of 330 eV (the middle of its fade, and below the program's default for many elements) and Gaussian smearing of 0.01 eV. r²SCAN relaxed the structures, at its own lattice. The values in HSE06 and a dielectric-dependent r²SCAN hybrid (11.4% exact exchange, which is 1/ε∞ in r²SCAN) are single points on those. Each supercell's energy follows our DFT code's search for lower electronic states, magnetic ones included. The reference is a perfect supercell of 576 atoms with the same length along the line. Forces are under 0.02 eV/Å, at the k-point (¼, ¼, ¼). Charged cells have Kumagai and Oba's correction, with r²SCAN's static permittivity (a mean of 8.8), and the two cells are aligned by the potential at the atoms farthest from the cores. A charge counts only where our own test finds its carriers bound to the defect, and not spread through the cell or along a core. A carrier that only a hybrid's own relaxation would trap is missed.", "search": "At the core the learned potential PET-MAD made 62 relaxations, from unlike sites and from random leaps. At each charge of the main search another learned potential relaxed 42 starts. DFT relaxed 9 structures: the lowest of those and some sites picked for their strain or bonding, and at other charges its own lowest and some with a bond opened. The perfect crystal was searched likewise, with 3 in DFT.", "known_errors": "This kind of calculation missed its small check against measurements. In Si, r²SCAN binds neutral O 44% and neutral B 90% more strongly than measured, and neutral Au 53% more weakly, though measurements average over sites. A weaker check of sites, mostly against images of nitride alloys, passed with 9 of 10: in eight cases in GaN, AlN and diamond (four from one experiment) r²SCAN puts the solute on the observed side of the core, as its size alone would, and in GaN it picks the dislocation that gathers more Al, but not the one that gathers more Mg. Binding energies in other hosts, and the charge levels, are unchecked. In 15 repeats, a cell with 1.8 times the atoms changed r²SCAN's binding by 0.025 eV (3%) on average, and by up to 0.08 eV (20%) for a charged dopant in GaAs. In 5, a longer line changed it by 0.016 eV (1%) on average. In 29 random cases, two searches from different seeds, one twice as wide and neither with exchanges of atoms, gave main values within 0.05 eV in 25. For a vacancy and an interstitial in SiC they differed by 0.6 and 0.7 eV (19 and 66%). In 6 cases the energy at some charge differed by over 0.1 eV, so the other charges and the levels are less sure. On 67 bindings in 14 semiconductors, r²SCAN in VASP differed by 0.024 eV (2%) on average, and at most by 0.18 eV (43%), for Cu in InP. That leaves out five in which VASP ended in another spin state, and those in which it gave no value. In 58 tests of r²SCAN, PBEsol and RPBE on small cells, these settings gave forces within 0.5% of those at 600 eV with the default cores.", "doubts": ["A charged defect's binding here includes the electrostatic potential of a charged line, which depends on the distance to the other core, and in a real crystal on its screening."], "charge": {"at_the_core": 1, "in_the_perfect_crystal": 1}, "binding_energy_eV": {"r²SCAN": 0.95, "HSE06": 0.97, "dielectric-dependent r²SCAN hybrid": 0.98}, "agreement": "All find attraction. They span 0.03 eV, or 3% of their mean size.", "by_charge": {"+1": {"r²SCAN at the core": "1 B + 3 P at 1.84–1.97 Å, 0.0 μB", "r²SCAN in the perfect crystal": "4 P at 1.93 Å, 0.0 μB", "binding_eV": {"r²SCAN": 0.95, "HSE06": 0.97}}, "0": {"r²SCAN at the core": "changes the other dislocation's bonds, probably by passing carriers to it", "r²SCAN in the perfect crystal": "4 P at 1.94 Å, 1.0 μB"}, "−1": {"r²SCAN at the core": "changes the other dislocation's bonds, probably by passing carriers to it", "r²SCAN in the perfect crystal": "leaves electrons in a band"}}, "charge_levels": {"about": "Transitions between the charges that count, in eV above the perfect crystal's valence edge, so with no shallow, hydrogen-like ones. HSE06 has only the charges that r²SCAN makes stable, or nearly so, in or near its gap, at the core or in the crystal. The core's are given only within the window in which the clean core stays neutral, as judged by the clean array's bands and by opening a bond to trap two carriers.", "r²SCAN": {"crystal's_gap": 1.42, "in_the_perfect_crystal": {"+1/0": 1.31}, "window": [0.15, 1.15], "at_the_core": "none found", "binding_eV_with_the_Fermi_level_at_the_window's_ends": [0.95, 0.95]}, "HSE06": {"crystal's_gap": 1.96, "in_the_perfect_crystal": {"+1/0": 1.83}, "window": [0.16, 1.69], "at_the_core": "none found", "binding_eV_with_the_Fermi_level_at_the_window's_ends": [0.97, 0.97]}}, "by_place": {"about": "r²SCAN's binding at each unlike place that it relaxed, with the charge +1 there and in the perfect crystal.", "columns": ["x from the core's middle (Å)", "y", "the clean site's volume (% over the crystal's)", "nearest atoms", "binding (eV)"], "rows": [[0.1, 0.6, -3.9, "1 B + 3 P at 1.84–1.97 Å", 0.95], [0.1, 0.6, -3.3, "3 P + 1 B at 1.84–1.96 Å", 0.95], [-0.8, 3.2, -6.2, "4 P at 1.86–1.93 Å", 0.74], [-8.2, 8.3, 0.0, "4 P at 1.93–1.94 Å", 0.01, "between the dislocations"], [1.6, -2.2, 6.6, "4 P at 1.93–2.01 Å", -0.04]]}, "structures_in_r²SCAN": {"about": "Of the main states. Atoms are given in Å from the guest, with z along the line, and at the core y normal to {111}. The crystal's nearest neighbours are 1.96 Å apart. A Löwdin charge depends on its basis, and suits only a comparison of the two places.", "clean_core": {"period_ang": 6.42, "in_6.42_ang_of_line": {"rings_of_3_4_5_or_7_atoms": {"5": 3}, "atoms_without_their_four_usual_neighbours": {"B bonded to 1 B and 3 P": 2}}, "shortest_and_longest_bonds_ang": {"B–P": [1.9, 2.07], "B–B": [1.89, 1.89]}, "least_and_greatest_bond_angle_deg": [88, 128]}, "at_the_core": {"ang_from_the_core's_middle": 0.7, "side": "the extra half-plane's (compressed)", "clean_site's_Voronoi_volume_percent_over_the_crystal's": -3.9, "clean_site's_neighbours": {"B": 1, "P": 3}, "electron's_potential_energy_at_the_clean_site_over_the_far_atoms'_eV": 0.74, "nearest_atoms": "1 B + 3 P at 1.84–1.97 Å", "ang_off_its_site": 0.02, "host_atoms_that_moved_over_0.3_bonds": 0, "Lowdin_charge_e": -0.56, "moment_added_to_the_cell_muB": 0.0, "charge_correction_eV": 0.1, "atoms": ["C 0.00 0.00 0.00", "B -0.06 -0.01 -1.84", "P 1.62 -0.82 0.31", "P -0.01 1.81 0.57", "P -1.60 -0.79 0.84", "B -2.72 -0.18 -0.67", "B -0.97 2.55 -0.90", "B 2.64 -0.20 -1.23", "P -1.74 -0.83 -2.21", "P -0.04 1.85 -2.46", "B 1.81 2.46 0.52", "B 1.40 -2.80 0.04", "B 2.47 -0.17 2.00", "P 1.55 -0.84 -2.78", "B -1.47 -2.75 1.23", "P -2.76 1.79 -0.77", "B -0.90 2.38 2.30", "P 2.71 1.79 -1.11", "P -0.50 -3.43 -0.28"]}, "in_the_perfect_crystal": {"nearest_atoms": "4 P at 1.93 Å", "ang_off_its_site": 0.0, "host_atoms_that_moved_over_0.3_bonds": 0, "Lowdin_charge_e": -0.63, "moment_added_to_the_cell_muB": 0.0, "charge_correction_eV": 0.1, "atoms": ["C 0.00 0.00 0.00", "P 0.00 1.93 0.00", "P -1.82 -0.64 0.00", "P 0.91 -0.64 1.58", "P 0.91 -0.64 -1.58", "B -0.93 2.60 1.60", "B -2.76 0.01 -1.60", "B -2.76 0.01 1.60", "B -0.93 2.60 -1.60", "B -1.83 -2.61 0.00", "B 0.91 -2.61 1.59", "B 0.91 -2.61 -1.59", "B 1.85 2.60 0.00", "B 2.77 0.01 -1.59", "B 2.77 0.01 1.59", "B -0.01 0.01 -3.19", "B -0.01 0.01 3.19"]}}, "run_times": ["r²SCAN relaxation of the host alone in the dipole's cell, with a search for lower electronic states, in our DFT code (576 atoms): 23 s on one H100.", "a search of a defect's sites and shapes, with the learned potential PET-MAD, 2 runs (576 atoms): 365 to 422 s each on 16 vCPUs (AMD EPYC 9755).", "r²SCAN relaxation of the defect in the dipole's cell, with a search for lower electronic states, in our DFT code, 9 runs (576 atoms): 19 to 53 s each on one H100.", "relaxations with a learned potential, and not DFT, 6 runs (576 atoms): 3 to 10 s each on one shared H100.", "HSE06 single point of the defect in the dipole's cell, with a search for lower electronic states, in our DFT code, 2 runs (576 atoms): 32 to 33 s each on one H100.", "HSE06 single point of the host alone in the dipole's cell, with a search for lower electronic states, in our DFT code (576 atoms): 33 s on one H100.", "r²SCAN relaxation of carriers that the clean core traps, in the dipole's cell, with a search for lower electronic states, in our DFT code, 2 runs (576 atoms): 23 to 29 s each on one H100.", "dielectric-dependent r²SCAN hybrid single point of the defect in the dipole's cell, with a search for lower electronic states, in our DFT code (576 atoms): 41 s on one H100.", "dielectric-dependent r²SCAN hybrid single point of the host alone in the dipole's cell, with a search for lower electronic states, in our DFT code (576 atoms): 44 s on one H100.", "r²SCAN relaxation of the host alone in the perfect supercell, with a search for lower electronic states, in our DFT code (576 atoms): 20 s on one H100.", "r²SCAN relaxation of the defect in the perfect supercell, with a search for lower electronic states, in our DFT code, 3 runs (576 atoms): 18 to 31 s each on one H100.", "HSE06 single point of the defect in the perfect supercell, with a search for lower electronic states, in our DFT code, 2 runs (576 atoms): 32 to 41 s each on one H100.", "HSE06 single point of the host alone in the perfect supercell, with a search for lower electronic states, in our DFT code (576 atoms): 32 s on one H100.", "dielectric-dependent r²SCAN hybrid single point of the defect in the perfect supercell, with a search for lower electronic states, in our DFT code (576 atoms): 40 s on one H100.", "dielectric-dependent r²SCAN hybrid single point of the host alone in the perfect supercell, with a search for lower electronic states, in our DFT code (576 atoms): 41 s on one H100."]}